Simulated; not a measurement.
{"subject": "Diffusion of one W adatom on Rh(111) with a quarter monolayer of C", "series": ["Adatoms on Rh(111) with a quarter monolayer of C, in which the adatom changes", "W adatoms on Rh(111), with a quarter monolayer of an adsorbate, in which the adsorbate changes"], "substrate": "The cell has Rh₆₄C₄ and one adatom, in 10.69 × 10.69 Å at 60°, and is 23.4 Å high. It was cut from the fcc crystal (a = 3.780 Å in PBEsol), with close-packed rows along x, and its lowest 32 atoms are held. The added element's arrangement is a chosen model, p(2×2) and begun in the fcc hollows, and wasn't compared with others, such as mixed, clustered or misfitted ones. The clean slab was relaxed in each semilocal method, also from one random shake, which found nothing lower by over 0.02 eV. The lowest site's slab was also relaxed without its adatom. It ended under that clean slab, by 1.17 eV in PBEsol (with atoms moved by up to 1.6 Å), 1.12 eV in r²SCAN+rVV10 (with atoms moved by up to 1.6 Å) and 1.06 eV in RPBE (with atoms moved by up to 1.6 Å). So there adsorption energies count from that reconstructed layer, which this cell's size may select, and whose arrangement the site may or may not share. The clean surface's other values, the changes from it and the names of places are of the first structure. No other reconstruction was tried, whatever the real face does.", "method": {"PBEsol": "Plane-wave PAW in the DFT code, with a cutoff of 420 eV (the middle of a smooth one), 3 × 3 k-points centred on Γ, Gaussian smearing of 0.15 eV extrapolated to zero, and a dipole correction. Sites and saddles were run without spin, unless a test of each found a lower magnetic state. Each site and saddle is converged to 0.03 eV/Å on DFT's own forces, and each saddle's DFT curvature along its path is negative or nearly zero, unless a doubt says otherwise. Forces had an SCF tolerance of 1e-6 eV an atom, which is looser than the default. Each energy had the default, and the program's search for lower electronic states. In a magnetic slab that search keeps the order of the slab's moments.", "r²SCAN+rVV10": "Converged in the same way at its own lattice constant (+0.2%), with a cutoff of 450 eV. Its points began at PBEsol's, and it had no search of its own for other sites or paths.", "RPBE": "Converged in the same way at its own lattice constant (+1.9%), with a cutoff of 420 eV. Its points began at PBEsol's, and it had no search of its own for other sites or paths.", "search": "The learned potential PET-MAD-S v1.6.0, corrected to this case's 62 PBEsol points, proposed the structures. From 9 unlike places it found 36 sites and traced 204 paths between sites. Exchange with the surface's atoms isn't covered. Every energy here is DFT's, but which sites a saddle joins, and the stability of each point in other directions, rest on that corrected potential.", "left_out": "The energies have no zero-point or thermal part, and no spin–orbit coupling. The cell is neutral, and the surface has no defects but those named."}, "known_errors": ["No measurement on a strained, capped, alloyed or partly covered metal was compared. Against 87 measured barriers on flat faces, mostly of metals, r²SCAN+rVV10's median error is 26% (0.08 eV), more often too high than too low, which misses our mark of 20%. Between cases that share an adatom or a substrate and differ by over 0.1 eV, it has the right order in 169 of 186 pairs, with a mean error of 47% of the mean difference. The measurements have errors too, and those of different laboratories sometimes differ severalfold. On the 67 that all three have, the median errors are 25% in r²SCAN+rVV10, 26% in PBEsol and 19% in RPBE.", "Against 26 measured adsorption energies of metal atoms, nearly all on metals, r²SCAN+rVV10's median error is 26% (0.53 eV; always guessing the measured median gives 15%), and it binds too strongly in 21. That misses our mark of 10%.", "A harder search from other starts, begun on another potential, was made for 24 random cases of this sort. It changed none of 31 barriers by over 0.03 eV, and 2 more had a value in only one of the searches. Rearranged structures are only met by chance, and it met one over 0.1 eV below the usual search's lowest in 1 of those cases. In one its lowest site was 1.6 eV (20%) higher.", "In 15 random cases on flat metals, two more layers with a finer k-mesh and more vacuum changed barriers by a mean of 0.01 eV (2% of their mean size) and at most 0.03 eV, and adsorption energies by a mean of 0.04 eV (1% or less of their mean size) and at most 0.14 eV. In 1 case the larger cell gave no barrier. In one more the two cells' lowest sites were unlike structures, 2.8 eV apart.", "In 11 random cases on flat metals, a wider cell changed barriers by a mean of 0.01 eV (3% of their mean size) and at most 0.07 eV, and adsorption energies by a mean of 0.04 eV (1% of their mean size) and at most 0.11 eV. In one more the two cells' lowest sites were unlike structures, 1.1 eV apart."], "meanings": "An adsorption energy is from the clean slab and the free atom, and is negative where the atom binds. A barrier for hopping is the highest saddle on the lowest route that was found from the adatom's lowest site to a copy of it, less that site's energy. A structure counts as rearranged, and not as a site, if an atom of the slab has left its place, or if the adatom lies over 2 Å below where it would touch the slab from above (by covalent radii). The capping C isn't counted in that height, so a site may lie between the caps or under them. At a site the C may have moved to the next hollow, but not off the slab.", "doubts": ["Some of these results are doubtful; see the notes after them."], "energies_eV": {"barrier for hopping, in the easiest direction": {"PBEsol": 1.328, "r²SCAN+rVV10": 1.23, "RPBE": 1.249}, "adsorption energy": {"PBEsol": -7.713, "r²SCAN+rVV10": -6.732, "RPBE": -6.184}, "adsorption energy in the rearranged structure": {"PBEsol": -8.55}}, "agreement_between_methods": ["The barrier for hopping spans 0.098 eV among these 3 methods, or 8% of their mean size.", "The adsorption energy spans 1.529 eV among these 3 methods, or 22% of their mean size.", "They agree on the sign of each energy that more than one of them gives."], "routes_in_PBEsol": {"barrier for hopping, in the easiest direction": "Routes of this height span the whole plane. On the corrected potential one of them has 8 moves, of 0.0, 1.9, 0.1, 1.1, 0.7, 0.7, 1.1 and 0.0 Å, and advances by (5.4, 0.0) Å. A move of under 0.3 Å is the surface's own rearrangement, such as a dimer's flip."}, "sites_and_saddles_in_PBEsol": {"lowest site": {"nearest_neighbours_A": "2 C at 1.96, 1 Rh at 2.49, 1 Rh at 2.50, 1 Rh at 2.73", "height_over_the_clean_slab's_outermost_atom_A": 0.91, "most_displaced_atom_of_the_slab": "C, by 1.55 Å, with its neighbours 1 Rh at 1.87, 1 Rh at 1.88, 1 Rh at 1.89 Å", "adatom's_Bader_charge_e": 1.14, "adatom's_Hirshfeld_moment_muB": 0.0, "change_in_the_work_function_eV": -1.12, "atoms_around_the_adatom_A": "W 0.00 0.00 0.00; C 1.45 1.14 -0.66; C -1.46 1.12 -0.67; Rh 1.38 -0.38 -2.03; Rh -1.42 -0.39 -2.02; Rh -0.01 2.00 -1.86; Rh -0.02 -2.57 -1.90; Rh 2.66 1.97 -1.91; Rh -2.68 1.96 -1.90; Rh 2.61 -2.63 -1.94"}, "saddle of the hop": {"energy_over_the_lowest_site_eV": 1.328, "nearest_neighbours_A": "1 C at 1.92, 1 C at 2.09, 1 Rh at 2.31", "height_over_the_clean_slab's_outermost_atom_A": 0.86, "most_displaced_atom_of_the_slab": "C, by 2.07 Å, with its neighbours 1 W at 1.92, 1 Rh at 1.93, 1 Rh at 1.98 Å", "adatom's_Bader_charge_e": 1.21, "adatom's_Hirshfeld_moment_muB": 0.0, "change_in_the_work_function_eV": -0.89, "adatom's_rough_share_of_the_motion_along_the_path": 0.39, "atoms_around_the_adatom_A": "W 0.00 0.00 0.00; C -0.44 -1.82 -0.43; C -1.63 1.14 -0.61; Rh -0.50 0.55 -2.19; Rh 0.93 -1.83 -1.87; Rh 2.19 0.44 -1.78; Rh -1.75 -1.78 -1.85; C 2.21 2.09 -0.85; Rh 0.86 2.86 -1.89; Rh -3.12 0.55 -1.82; Rh -1.79 2.81 -1.79"}, "other site 1": {"energy_over_the_lowest_site_eV": 0.078, "nearest_neighbours_A": "1 C at 1.96, 1 C at 1.97, 1 Rh at 2.48, 1 Rh at 2.49, 1 Rh at 2.71", "height_over_the_clean_slab's_outermost_atom_A": 0.89, "most_displaced_atom_of_the_slab": "C, by 1.59 Å, with its neighbours 1 Rh at 1.87, 2 Rh at 1.89 Å", "adatom's_Bader_charge_e": 1.17, "adatom's_Hirshfeld_moment_muB": 0.0, "change_in_the_work_function_eV": -1.11, "atoms_around_the_adatom_A": "W 0.00 0.00 0.00; C 0.27 -1.84 -0.63; C 1.72 0.70 -0.66; Rh -1.03 -1.03 -2.01; Rh 0.39 1.42 -2.01; Rh 1.72 -0.99 -1.84; Rh -2.25 1.27 -1.74; Rh 0.35 -3.33 -1.87; C -2.30 2.96 -0.88; Rh 3.08 1.38 -1.86; Rh -3.60 -0.95 -1.92"}, "rearranged structure": {"energy_over_the_lowest_site_eV": -0.837, "nearest_neighbours_A": "3 C at 1.94, 2 Rh at 2.72, 1 Rh at 2.73", "height_over_the_clean_slab's_outermost_atom_A": 1.17, "most_displaced_atom_of_the_slab": "C, by 2.96 Å, with its neighbours 1 Rh at 1.91, 1 W at 1.94, 1 Rh at 2.06, 1 Rh at 2.07 Å", "adatom's_Bader_charge_e": 1.36, "adatom's_Hirshfeld_moment_muB": 0.0, "change_in_the_work_function_eV": -1.43, "atoms_around_the_adatom_A": "W 0.00 0.00 0.00; C 1.46 0.85 -0.96; C -1.46 0.85 -0.96; C 0.00 -1.70 -0.94; Rh 1.39 -0.81 -2.19; Rh -1.39 -0.81 -2.19; Rh 0.00 1.65 -2.18; Rh 0.00 -3.15 -2.18; Rh 2.72 1.59 -2.18; Rh -2.72 1.59 -2.18"}}, "clean_surface": {"work_function_eV": {"PBEsol": 5.7, "r²SCAN+rVV10": 5.7, "RPBE": 5.46}, "top_layer's_d_band_centre_from_the_Fermi_level_eV": {"PBEsol": {"Rh": -1.94}}, "largest_Hirshfeld_moment_of_an_atom_muB": {"PBEsol": 0.0, "r²SCAN+rVV10": 0.65, "RPBE": 0.0}}, "free_atom": {"moment_muB": {"PBEsol": 6.0, "r²SCAN+rVV10": 6.0, "RPBE": 6.0}, "note": "Each is that method's lowest state, while the real atom has 4 unpaired electrons (by ASE's table)."}, "notes_on_the_results": {"doubts": ["The search in PBEsol stopped at its limit of paths or time, with rival routes untraced, so a barrier may be too high, and the direction that is called the easiest is only the easiest that was found.", "The search met a structure in which the atom has gone beneath the surface, or displaced or reacted with its atoms, and which is 0.84 eV lower in PBEsol. So any barriers are those of a metastable adatom, and the barrier to that structure, which wasn't calculated, may be lower.", "In PBEsol a path between sites that is lower than the hop leads down into a rearranged structure, on the corrected potential. It wasn't counted as a hop, so the atom may well sink or react before it hops, and no rates are given.", "For the lowest site and other site 1, the program warned in r²SCAN+rVV10 that it couldn't confirm the electronic state as the lowest.", "The clean slab is magnetic in r²SCAN+rVV10 (up to 0.65 μB on an atom), but not in PBEsol and RPBE. That magnetism may be an error of the functional, which its values then carry."]}, "run_times": ["r²SCAN+rVV10 relaxation of a bulk metal in the DFT code (1 atoms): 9 s on 8 vCPUs (AMD EPYC).", "r²SCAN+rVV10 relaxation of a clean slab (68 atoms): 1,146 s on 16 vCPUs (AMD EPYC).", "PBEsol relaxation of a bulk metal in the DFT code (1 atoms): 8 s on 8 vCPUs (AMD EPYC).", "PBEsol relaxation of a clean slab, 2 runs (68 atoms): 82 to 640 s each on 16 vCPUs (Intel Xeon).", "search for sites and paths on the learned potential PET-MAD-S v1.6.0 (69 atoms): 6,889 s on 8 vCPUs (AMD EPYC).", "PBEsol single points that steer the search in the DFT code, 11 runs (69 atoms): 89 to 381 s each on 16 vCPUs (AMD EPYC, AMD EPYC 9755, Intel Xeon, Intel Xeon 6975P-C).", "search for sites and paths on the learned potential PET-MAD-S v1.6.0, corrected to the DFT points so far, 7 runs (69 atoms): 1,867 to 10,402 s each on 16 vCPUs (AMD EPYC, Intel Xeon).", "PBEsol points that settle a minimum, and its search for lower states, in the DFT code, 3 runs (69 atoms): 331 to 879 s each on 16 vCPUs (Intel Xeon).", "PBEsol points that settle a saddle, and its search for lower states, in the DFT code, 4 runs (69 atoms): 316 to 1,111 s each on 16 vCPUs (AMD EPYC, Intel Xeon).", "PBEsol single points that steer the search in the DFT code (69 atoms): 29 s on one H100.", "PBEsol points that settle a saddle, and its search for lower states, in the DFT code, 2 runs (69 atoms): 37 to 59 s each on one H100.", "PBEsol single point of a clean slab, with the search for lower states, in the DFT code (68 atoms): 219 s on 16 vCPUs (AMD EPYC).", "PBEsol states of a free atom in the DFT code (1 atoms): 13 s on 8 vCPUs (AMD EPYC).", "r²SCAN+rVV10 single point of a clean slab, with the search for lower states, in the DFT code (68 atoms): 411 s on 16 vCPUs (AMD EPYC).", "r²SCAN+rVV10 states of a free atom in the DFT code (1 atoms): 31 s on 8 vCPUs (AMD EPYC).", "r²SCAN+rVV10 points that settle a saddle, and its search for lower states, in the DFT code (69 atoms): 55 s on one H100.", "r²SCAN+rVV10 points that settle a minimum, and its search for lower states, in the DFT code, 2 runs (69 atoms): 60 to 78 s each on one H100.", "RPBE relaxation of a bulk metal in the DFT code (1 atoms): 8 s on 8 vCPUs (AMD EPYC).", "RPBE relaxation of a clean slab, 2 runs (68 atoms): 82 to 278 s each on 16 vCPUs (AMD EPYC, Intel Xeon).", "RPBE single point of a clean slab, with the search for lower states, in the DFT code (68 atoms): 262 s on 16 vCPUs (AMD EPYC).", "RPBE states of a free atom in the DFT code (1 atoms): 13 s on 8 vCPUs (AMD EPYC).", "RPBE points that settle a saddle, and its search for lower states, in the DFT code (69 atoms): 42 s on one H100.", "RPBE points that settle a minimum, and its search for lower states, in the DFT code, 2 runs (69 atoms): 35 s each on one H100.", "PBEsol relaxation of a clean slab (68 atoms): 18 s on one H100.", "PBEsol single point of a clean slab, with the search for lower states, in the DFT code (68 atoms): 27 s on one H100.", "r²SCAN+rVV10 relaxation of a clean slab (68 atoms): 17 s on one H100.", "r²SCAN+rVV10 single point of a clean slab, with the search for lower states, in the DFT code (68 atoms): 25 s on one H100.", "RPBE relaxation of a clean slab (68 atoms): 12 s on one H100.", "RPBE single point of a clean slab, with the search for lower states, in the DFT code (68 atoms): 21 s on one H100."]}